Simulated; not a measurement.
{"formula": "GaAs", "space_group": "F-43m", "property": "point defect", "of": {"defect": "interstitial Pt"}, "method": {"name": "r²SCAN supercell at one k-point, searched from several starting structures in PBEsol, corrected for its size, and set against HSE06's band edges, with the energies of the states that are stable or nearly so from a larger supercell of 128 atoms", "program": "VASP 6.6.1, with our DFT code for the band edges and the permittivity, and pydefect 0.10.1 for the correction", "known_error": "Twenty-nine levels of Ti to Cu, nearly all in tetrahedral semiconductors, were 0.2 eV from measured ones on average, but both in gaps of over 3.5 eV were 0.8 too high; formation energies were 0.5 eV off for Schottky and Frenkel pairs, nearly all in halides, and a like calculation of neutral oxygen vacancies was 0.8 eV off; those tests had no larger supercell and no 4d or 5d guest."}, "notes": ["Spin–orbit coupling is left out, though it is strong in the 5d shell of Pt, so any level or spin that involves that shell is less sure."], "caution": "Some of these results are doubtful; see the notes after them.", "values": {"host_band_gap_eV": 1.35, "stable_charges": [1, 0], "further_charges_may_be_stable": true, "transition_levels": [{"charges": "+1/0", "above_valence_band_eV": 0.25, "below_conduction_band_eV": 1.1}], "formation_energy_with_fermi_level_at_valence_band_top_eV": {"+3": 3.34, "+1": 2.52, "0": 2.77}, "formation_energy_with_fermi_level_in_mid_gap_eV": 2.77, "growth_for_these_energies": {"favours_the_defect": "most", "chemical_potentials_from_elements_at_0_K_eV": {"Pt": -0.93}, "in_equilibrium_with": ["solid PtAs₂ from the Materials Project", "solid PtGa from Alexandria"]}, "unpaired_electrons": {"+1": 1, "0": 0}, "capture_of_a_carrier": {"charge_before": 1, "captures": "electron", "zero_phonon_line_eV": 1.1, "relaxation_energy_eV": 0.14, "mean_phonon_energy_meV": 20, "huang_rhys_factor": 7.2, "classical_barrier_to_nonradiative_capture_eV": 1.59, "emission_peak_if_radiative_eV": 0.96, "emission_width_at_300_K_eV": 0.21}}, "structure": {"cell": {"a": 5.666}, "sites": [["Ga", "4a", 0, 0, 0], ["As", "4c", 0.25, 0.25, 0.25]], "relaxed_in": "r²SCAN", "starting_structure": "a measured one from the Crystallography Open Database"}, "ground_state": {"method": "r²SCAN", "program": "our DFT code", "energy_above_hull_meV_per_atom": 0, "magnetic_order": "none"}, "notes_on_the_results": {"notes": ["Charges from +4 to 0 were calculated, in a supercell of 54 atoms whose images lie 12.0 Å apart. There, at one mean-value k-point, away from Γ, VASP relaxed 16 defect structures with PBEsol, and then, with r²SCAN, the best at each charge that the defect held. A relaxation stops, often at its first step in the second functional, once it is predicted to gain under 4 meV more in the first or 8 meV in the second, and that gain is counted. One that runs out of steps may have up to 50 meV left. The size correction (after Kumagai and Oba) uses a static permittivity of 13.6.", "Aligned by the mean electrostatic potential, HSE06's valence-band top lies 0.16 eV below r²SCAN's, and its conduction-band bottom 0.25 eV above r²SCAN's, whose gap is 0.94 eV with the supercell's settings. Unless it is said below, a deep level stays put while those edges move, so its depth changes by that edge's shift.", "With r²SCAN, VASP also relaxed the states that are stable or nearly so in a larger supercell, of 128 atoms whose images lie 16.0 Å apart, and corrected them likewise. That changed their energies by +0.14 eV at +2, +0.03 eV at +1 and +0.04 eV at 0. The results include those changes, while the structures, the relaxation that follows a capture and any other state's energy are the first cell's. Counting from the valence-band top, the first cell alone gave (+1/0) at 0.24 eV.", "At a charge of +1, with one unpaired electron and 53% of the atoms' spin on one Pt and two As, it has 3 As at 2.45 to 2.53 Å and 3 Ga at 2.47 to 2.55 Å. At a charge of 0, it has 3 Ga at 2.39 to 2.61 Å and 3 As at 2.45 to 2.59 Å.", "At a charge of +2 it or the atoms near it can rearrange, but the best such structure that was found misses being stable by 0.34 eV where it comes nearest: it has 3 As at 2.43 to 2.50 Å and 3 Ga at 2.49 to 2.56 Å.", "From its element at 0 K, whatever else that would form, it costs 0.93 eV less.", "At a charge of +1 the defect can capture an electron from the conduction-band bottom, which frees 1.10 eV. The atoms then move, by 3.8 amu^½ Å in mass-weighted distance, and give 0.14 eV to phonons, so the emission peaks at 0.96 eV. Of that relaxation, 0.02 eV is the correction for the cell's size, mostly for the ions' polarisation beyond it. The motion and its forces are only those within the cell. By the forces that set off that motion, the phonons' mean energy is 20 meV, and so the Huang–Rhys factor is 7.2. That makes the band 0.13 eV wide at half its height in the cold, and 0.21 eV at 300 K. The two states' parabolas cross 1.6 eV up, which is the classical barrier to capture without light. Any error in HSE06's gap passes into these energies. Stiff modes rule the phonons' mean energy, so the Huang–Rhys factor is a lower bound. This isn't the light of a transition within Pt's own d or f shells, which wasn't calculated. In our tests in GaN, this method's emission peaks were 0.15 to 0.9 eV too low.", "Where Pt has a partly filled d or f shell, its levels are less sure, since r²SCAN misplaces such a shell. No run was made at a negative charge, since the search stops where PBEsol shows no level of the defect's own for more electrons, so such a state isn't ruled out.", "These numbers aren't settled, and are only for information. With the Fermi level at the valence-band top, the formation energy came out at 4.54 eV at a charge of +4 and 2.86 eV at +2.", "At a charge of +3, where it isn't stable, the last carriers may be the band's own, which only so small a cell holds near the defect. Each charge's spin was chosen at a k-point that splits degenerate levels, and in PBEsol unless another came close there, so a higher one may be the true one. Only its likeliest places were calculated, so a lower one may have been missed. Only the nearest neighbours are listed, so longer bonds may be left out.", "The functionals r²SCAN and HSE06 agree that this defect can turn positive (a donor level), but not on its charges: in r²SCAN it is stable at a charge of +1 and 0; in HSE06 at +2, +1 and 0. A level counts here however deep it is, and needn't dope the crystal. Further charges may be stable in each. The one level that can be compared is (+1/0): r²SCAN and HSE06 put it 19% and 21% of the way up their gaps, and differ by 2% of the gap. These results aren't independent: the hybrid starts from r²SCAN's structures and spins and tries no other charge, and r²SCAN takes HSE06's band edges. The defect wasn't calculated in DD-RSH-CAM.", "Across a series of dopants between the atoms in this crystal, r²SCAN, HSE06 and DD-RSH-CAM mostly agree on the trend of the levels that all three give as values. Among 16 dopants, 66 pairs of those levels have the same charges and lie at least 5% of the gap apart in some functional, and all three put 65 of these pairs in the same order. That leaves out any level that one of them doesn't settle, on which they may agree less. On whether a dopant can turn positive, negative, both or neither anywhere in the gap, they agree for 18 of the 18 whose stable charges all three give.", "The remaining notes are on the crystal's structure and ground state.", "At its size, the gap in r²SCAN is typically 20 to 40% too narrow, by our tests, and can be under half the real one."]}, "run_times": {"this_property": ["Our DFT code, r²SCAN single point (2 atoms, 6×6×6 k-mesh): 3 s on 4 vCPUs (AMD EPYC).", "Our DFT code, HSE06 single point with band energies (2 atoms, 7×7×7 k-mesh, bands at 1 k-point): 8 s on 16 vCPUs (AMD EPYC).", "Our DFT code, r²SCAN single point with band energies (2 atoms, 7×7×7 k-mesh, bands at 4 k-points): 4 s on 4 vCPUs (AMD EPYC).", "Our DFT code, r²SCAN DFPT Γ-point phonons, permittivity and Born charges with their ground state (2 atoms, 8×8×8 k-mesh, further k-points of its own for the field's response): 16 s on 4 vCPUs (Intel Xeon).", "pydefect, finite-size charge corrections, 21 runs: 1 to 3 s each on 4 vCPUs (AMD EPYC), summing to 55 s.", "Its runs, timed or not, include those on the perfect crystal, and any on an element, but not those behind its hull of competing phases."]}}